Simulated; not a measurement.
{"formula": "InN", "space_group": "F-43m", "property": "point defect", "of": {"defect": "interstitial N"}, "method": {"name": "r²SCAN supercell at one k-point, searched from several starting structures in PBEsol, corrected for its size, and set against HSE06's band edges", "program": "VASP 6.6.1, with our DFT code for the band edges and the permittivity, and pydefect 0.10.1 for the correction", "known_error": "This sort of defect wasn't checked systematically, but donors' levels deeper than 0.1 eV were 0.4 eV from measured ones on average, and anion vacancies' 0.6 eV; formation energies were 0.5 eV off for Schottky and Frenkel pairs, nearly all in halides, and a like calculation of neutral oxygen vacancies was 0.8 eV off; those tests had no host whose gap r²SCAN closes."}, "notes": ["Charges from +3 to −3 were calculated, in a supercell of 54 atoms whose images lie 10.6 Å apart. There, at one mean-value k-point, away from Γ, VASP relaxed 31 defect structures with PBEsol, and then, with r²SCAN, the best at each charge that the defect held. A relaxation stops, often at its first step in the second functional, once it is predicted to gain under 4 meV more in the first or 8 meV in the second, and that gain is counted. One that runs out of steps may have up to 50 meV left. The size correction (after Kumagai and Oba) uses a static permittivity of 12.7, from our DFT code's perturbation theory with r²SCAN. That functional gives this crystal next to no gap, so the permittivity is a rough one, from a coarse k-mesh that avoids the points of high symmetry, and with the response to a field in HSE06."], "caution": "Some of these results are doubtful; see the notes after them.", "structure": {"cell": {"a": 4.999}, "sites": [["In", "4a", 0, 0, 0], ["N", "4c", 0.25, 0.25, 0.25]], "relaxed_in": "r²SCAN", "starting_structure": "a calculated one from the Open Quantum Materials Database"}, "values": {"host_band_gap_eV": 0.47, "stable_charges": [2, 1, 0], "further_charges_may_be_stable": true, "transition_levels": [{"charges": "+2/+1", "above_valence_band_eV": 0.45, "below_conduction_band_eV": 0.02}, {"charges": "+1/0", "above_valence_band_eV": null, "below_conduction_band_eV": null}], "formation_energy_with_fermi_level_at_valence_band_top_eV": {"+3": 1.95, "+2": 1.75, "+1": 2.2, "0": null}, "formation_energy_with_fermi_level_in_mid_gap_eV": 2.22, "growth_for_these_energies": {"chemical_potentials_from_elements_at_0_K_eV": {"N": -0.17}, "in_equilibrium_with": ["elemental In"]}, "unpaired_electrons": {"+2": 1, "+1": 2}}, "ground_state": {"method": "r²SCAN", "program": "our DFT code", "energy_above_hull_meV_per_atom": 13, "magnetic_order": "none"}, "notes_on_the_results": {"notes": ["Aligned by the mean electrostatic potential, HSE06's valence-band top lies 0.46 eV below r²SCAN's, and its conduction-band bottom level with r²SCAN's, whose gap is 0.00 eV with the supercell's settings. Since its bands meet or nearly do, r²SCAN's edges needn't be the same states as HSE06's, so whatever rests on them is rough. Unless it is said below, a deep level stays put while those edges move, so its depth changes by that edge's shift.", "The level (+1/0) isn't given: a further electron may well be held like the one before it, but this method can't show how deeply. It isn't known whether the defect can turn negative.", "At a charge of +1, with two unpaired electrons and 76% of the atoms' spin on two N, it has 1 N at 1.29 Å. At a charge of +2, with one unpaired electron and 78% of the atoms' spin on two N, it has 1 N at 1.22 Å.", "By these energies the crystal can't form from N₂ at 1000 K and 1 bar (−1.03 eV for N), so the growth that needs the least of that gas is taken, whether or not it is the best. From its element at 0 K, whatever else that would form, it costs 0.17 eV less.", "Not every starting structure settled in the search for a distortion that traps an electron at a charge of +3, so a lower state at a charge of +2 may have been missed.", "These further numbers aren't settled. By r²SCAN's own states, at +3, +2, +1, 0, −1, −2 and −3, (+1/0) lies 1.57 eV inside the conduction band. At a charge of +2 the search for a trapped electron found one that is bound by 0.82 eV, but its level reached the gap's other edge, where this method can't follow it.", "These numbers aren't settled, and are only for information. With the Fermi level at the valence-band top, the formation energy came out at 2.66 eV or less at a charge of 0. A bound isn't a run's energy, but that of the next charge with a weakly bound carrier added.", "With the Fermi level at the valence-band top, the formation energy is 6.57 eV at a charge of −1, 9.68 eV at −2 and 12.48 eV at −3. By these runs those charges are never stable, and in a larger cell the defect may not keep them.", "At a charge of +3, where it isn't stable, the last carriers may be the band's own, which only so small a cell holds near the defect. The size correction reaches 1.8 eV, so the energy at a charge of +3 is less sure. The level (+2/+1) lies inside r²SCAN's own valence band, and would leave the gap if it moved with that edge to HSE06's. Each charge's spin was chosen at a k-point that splits degenerate levels, and in PBEsol unless another came close there, so a higher one may be the true one. Only the nearest neighbours are listed, so longer bonds may be left out.", "The remaining notes are on the crystal's structure and ground state.", "The crystal lies 13 meV per atom above another structure of this formula, a measured one (COD 1010169) in space group P6_3mc.", "The ground state's bands, in r²SCAN, touch or overlap only slightly, and that functional can close a real gap."]}, "run_times": {"this_property": ["Our DFT code, r²SCAN single point, 2 runs (2 atoms): 3 s (7×7×7 k-mesh) and 6 s (19×19×19 k-mesh) on 4 vCPUs (AMD EPYC).", "Our DFT code, HSE06 single point (2 atoms, 8×8×8 k-mesh): 4 s on 16 vCPUs (AMD EPYC).", "Our DFT code, HSE06 single point with band energies (2 atoms, 8×8×8 k-mesh, bands at 2 k-points): 9 s on 16 vCPUs (AMD EPYC).", "Our DFT code, r²SCAN single point with band energies (2 atoms, 8×8×8 k-mesh, bands at 4 k-points): 4 s on 4 vCPUs (AMD EPYC).", "Our DFT code, r²SCAN DFPT permittivity and Born charges with their ground state, stopped by an error (2 atoms, 6×6×6 k-mesh): 2 s on 16 vCPUs (AMD EPYC).", "Our DFT code, HSE06 DFPT permittivity and Born charges with their ground state (2 atoms, 6×6×6 k-mesh): 2.7 min on 16 vCPUs (Intel Xeon).", "Our DFT code, r²SCAN DFPT Γ-point phonons with their ground state (2 atoms, 6×6×6 k-mesh): 13 s on 4 vCPUs (AMD EPYC).", "pydefect, finite-size charge corrections, 40 runs: 2 to 3 s each on 4 vCPUs, summing to 1.7 min.", "Its runs, timed or not, include those on the perfect crystal, and any on an element, but not those behind its hull of competing phases."]}}